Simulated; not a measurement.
{"formula": "AlAs", "space_group": "F-43m", "property": "a dopant's or impurity's charge states, levels and formation energy", "of": {"defect": "Sn on As's site"}, "series": ["Guests on As's site in AlAs (F-43m)", "Sn on As's site in different crystals"], "results": {"r²SCAN": {"method": {"name": "r²SCAN supercell at one k-point, searched from several starting structures in PBEsol, corrected for its size, and set against HSE06's band edges, with the energies of the states that are stable or nearly so from a larger supercell of 128 atoms", "program": "VASP 6.6.1 for the supercells and the alignment of the band edges, and our DFT code for the host's permittivities, gap in HSE06 and competing phases, with our own scripts for the search, the relaxations and the size correction", "known_error": "As it's run here, 23 levels of single acceptors were 0.20 eV from measured ones on average, or 48% of their mean depth, and mostly too deep. It gave no value for 1 more, which may be the harder ones. The tests of the method as it's run here weren't blind: the calculation, and our rules for which values count, were refined after results on those cases had been seen, though nothing was fitted to them. With earlier builds and no larger supercell, a blind test missed our pass mark on 15 acceptors, whose depths were 0.20 eV from measured ones on average (75% of the mean depth), and mostly too large. Formation energies were checked only for 8 interstitial 3d metals in Si, and were 0.43 eV (16%) from measured ones on average, and mostly too low.", "formation_energies": "They are VASP's, all raised by 0.01 eV, which is our DFT code's difference from it on single points at a charge of −1, each with its own elements. That is because VASP's PAW files here are lighter."}, "values": {"host_band_gap_in_HSE06_eV": 2.09, "stable_charges": [2, 1, 0, -1], "transition_levels": [{"charges": "+2/+1", "above_valence_band_eV": 0.03, "below_conduction_band_eV": 2.06}, {"charges": "+1/0", "above_valence_band_eV": 0.35, "below_conduction_band_eV": 1.73}, {"charges": "0/-1", "above_valence_band_eV": 0.91, "below_conduction_band_eV": 1.18}], "formation_energy_with_fermi_level_at_valence_band_top_eV": {"+3": 1.72, "+2": 1.25, "+1": 1.28, "0": 1.64, "-1": 2.54}, "formation_energy_with_fermi_level_in_mid_gap_eV": 1.5, "growth_for_these_energies": {"favours_the_defect": "most", "chemical_potentials_from_elements_at_0_K_eV": {"Sn": 0.0, "As": -1.25}, "in_equilibrium_with": ["elemental Al", "elemental Sn"]}, "unpaired_electrons": {"+2": 1, "+1": null, "0": 1, "-1": 0}, "capture_of_a_carrier": {"charge_before": 0, "captures": "electron", "zero_phonon_line_eV": 1.18, "relaxation_energy_eV": 0.3, "mean_phonon_energy_meV": 39, "huang_rhys_factor": 7.8, "classical_barrier_to_nonradiative_capture_eV": 0.64, "emission_peak_if_radiative_eV": 0.88, "emission_width_at_300_K_eV": 0.32}}, "bader_charges": {"method": "Bader's partition of r²SCAN's density in our DFT code, on VASP's structures and spins, in units of e. They are usually much smaller than formal charges.", "by_the_cell's_charge": {"+2": {"guest": -0.97, "atom_that_it_replaces": -2.11, "nearest_neighbours": [{"element": "Al", "count": 4, "mean_charge": 1.94, "in_the_perfect_crystal": 2.11}]}, "+1": {"guest": -1.4, "atom_that_it_replaces": -2.11, "nearest_neighbours": [{"element": "Al", "count": 4, "mean_charge": 1.96, "in_the_perfect_crystal": 2.11}]}, "0": {"guest": -1.76, "atom_that_it_replaces": -2.11, "nearest_neighbours": [{"element": "Al", "count": 4, "mean_charge": 1.99, "in_the_perfect_crystal": 2.11}]}, "−1": {"guest": -2.18, "atom_that_it_replaces": -2.11, "nearest_neighbours": [{"element": "Al", "count": 4, "mean_charge": 2.0, "in_the_perfect_crystal": 2.11}]}}}, "second_code": {"method": "Our DFT code repeated the stable states in r²SCAN as single points on VASP's structures and spins, with its own PAW files and its own energies of the elements. It then searched each for a lower electronic state, with the spin free and the atoms held. The structures, the band edges, any change in a larger supercell and any hydrogen-like estimate are taken from the first calculation, so those aren't checked.", "levels_above_valence_band": {"(+2/+1)": {"VASP_eV": 0.03, "dft_eV": 0.03, "difference_as_percent_of_the_gap": 0.2}, "(+1/0)": {"VASP_eV": 0.35, "dft_eV": 0.36, "difference_as_percent_of_the_gap": 0.2}, "(0/−1)": {"VASP_eV": 0.91, "dft_eV": 0.91, "difference_as_percent_of_the_gap": 0.1}}, "formation_energy_from_the_elements_in_mid_gap": {"VASP_eV": 2.74, "dft_eV": 2.75, "difference_as_percent": 0.2}, "search_by_charge": {"+2": "It found no state more than 0.05 eV lower.", "+1": "It found no state more than 0.05 eV lower.", "0": "It found no state more than 0.05 eV lower.", "−1": "It found no state more than 0.05 eV lower."}}, "g0w0": {"method": "Our DFT code ran G₀W₀ from r²SCAN, without spin–orbit coupling, on the host's own cell, with a k-mesh of 4×4×4, and on the defect's closed shells, with the supercell's 54 sites and one k-point. A closed shell's quasiparticle gives the level with the atoms held, and our own code corrects that for the cell's size, taking its charge as a point. VASP's energy of the relaxation that follows is added where an electron leaves, and subtracted where one arrives. A level that takes several electrons at once is the mean of its steps. These levels weren't converged in the cell's size or checked against measurements, and a d or f level can depend strongly on the functional from which G₀W₀ starts.", "host's_gap_eV": 2.4, "levels": {"(+2/+1)": {"r²SCAN's_level_as_percent_of_HSE06's_gap": 1, "G₀W₀'s_level_above_its_valence_band_eV": 0.13, "as_percent_of_its_gap": 5, "steps": [{"from_charge": 1, "to_charge": 2, "G₀W₀'s_level_with_the_atoms_held_eV": -0.1, "r²SCAN's_relaxation_energy_eV": 0.2, "change_in_a_larger_supercell_eV": 0.03}]}, "(+1/0)": {"r²SCAN's_level_as_percent_of_HSE06's_gap": 17, "G₀W₀'s_level_above_its_valence_band_eV": 0.46, "as_percent_of_its_gap": 19, "steps": [{"from_charge": 1, "to_charge": 0, "G₀W₀'s_level_with_the_atoms_held_eV": 0.76, "r²SCAN's_relaxation_energy_eV": 0.23, "change_in_a_larger_supercell_eV": -0.07}]}, "(0/−1)": {"r²SCAN's_level_as_percent_of_HSE06's_gap": 43, "G₀W₀'s_level_above_its_valence_band_eV": 0.94, "as_percent_of_its_gap": 39, "steps": [{"from_charge": -1, "to_charge": 0, "G₀W₀'s_level_with_the_atoms_held_eV": 0.83, "r²SCAN's_relaxation_energy_eV": 0.22, "change_in_a_larger_supercell_eV": -0.12}]}}}}, "HSE06": {"method": {"name": "HSE06 supercell at one k-point, with the atoms relaxed from where r²SCAN left them after a search in PBEsol, and corrected for its size, with r²SCAN's changes of energy in a larger supercell of 128 atoms", "program": "Our DFT code, after the semilocal runs in VASP 6.6.1, with our own scripts for the search, the relaxations and the size correction", "known_error": "As it's run here, 22 levels of single acceptors were 0.12 eV from measured ones on average, or 29% of their mean depth. It gave no value for 2 more, which may be the harder ones. The tests of the method as it's run here weren't blind: the calculation, and our rules for which values count, were refined after results on those cases had been seen, though nothing was fitted to them."}, "values": {"host_band_gap_eV": 2.09, "stable_charges": [1, 0, -1], "transition_levels": [{"charges": "+1/0", "above_valence_band_eV": 0.3, "below_conduction_band_eV": 1.79}, {"charges": "0/-1", "above_valence_band_eV": 0.82, "below_conduction_band_eV": 1.27}], "capture_of_a_carrier": {"charge_before": 0, "captures": "electron", "zero_phonon_line_eV": 1.27, "relaxation_energy_eV": 0.34, "mean_phonon_energy_meV": 39, "huang_rhys_factor": 8.8, "classical_barrier_to_nonradiative_capture_eV": 0.62, "emission_peak_if_radiative_eV": 0.92, "emission_width_at_300_K_eV": 0.34}}}, "DD-RSH-CAM": {"method": {"name": "DD-RSH-CAM supercell at one k-point, with the atoms relaxed from where r²SCAN left them after a search in PBEsol, and corrected for its size, with r²SCAN's changes of energy in a larger supercell of 128 atoms", "program": "Our DFT code, after the semilocal runs in VASP 6.6.1, with our own scripts for the search, the relaxations and the size correction", "known_error": "As it's run here, 20 levels of single acceptors were 0.53 eV from measured ones on average, or 122% of their mean depth, and mostly too deep. We count that as a miss. It gave no value for 4 more, which may be the harder ones. The tests of the method as it's run here weren't blind: the calculation, and our rules for which values count, were refined after results on those cases had been seen, though nothing was fitted to them."}, "values": {"host_band_gap_eV": 2.23, "stable_charges": [2, 1, 0, -1], "transition_levels": [{"charges": "+2/+1", "above_valence_band_eV": 0.05, "below_conduction_band_eV": 2.19}, {"charges": "+1/0", "above_valence_band_eV": 0.41, "below_conduction_band_eV": 1.83}, {"charges": "0/-1", "above_valence_band_eV": 0.93, "below_conduction_band_eV": 1.3}]}}}, "formation_energy_from_the_elements_in_mid_gap": {"about": "The guest comes from its element at 0 K, and any atom that it replaces returns to its own, so no compound limits their chemical potentials. The Fermi level is in the middle of HSE06's gap, and each method has its own lowest charge there. The elements have r²SCAN's structures and magnetic orders in each method, but for weak moments and moves worth under 0.05 eV, and any change that r²SCAN found in a larger supercell is added in each. Unless it's noted otherwise, the r²SCAN and rev-vdW-DF2 values are VASP's, shifted by our DFT code's difference from it on single points in r²SCAN. The HSE06 value comes from the same code and supercells as its levels, with no dispersion forces. The rev-vdW-DF2 value comes from single points in VASP on r²SCAN's structures and spins, at each charge within 0.5 eV of the lowest in r²SCAN. HSE06's and rev-vdW-DF2's formation energies haven't been checked against measurements.", "r²SCAN": {"program": "VASP, shifted towards our DFT code", "charge": -1, "energy_eV": 2.75}, "HSE06": {"program": "our DFT code", "charge": -1, "energy_eV": 2.68, "by_charge_with_fermi_level_at_valence_band_top_eV": {"+1": 2.61, "0": 2.9, "−1": 3.73}}, "rev-vdW-DF2": {"program": "VASP, shifted towards our DFT code", "charge": -1, "energy_eV": 2.51}, "agreement": {"on_the_sign": "they agree", "spread_eV": 0.24, "spread_as_percent_of_the_mean_size": 9}}, "explaining_quantities": {"about": "These are for the first supercell, and the charges that came out stable, except those whose energy is only an estimate. Each functional relaxes from the last one's structure, and stops once it's predicted to gain under 8 meV more (16 in r²SCAN, after its first step), so distances may be a few hundredths of an Å off its own minimum, or still the last one's. One k-point can split bonds that should be equal, by as much as 6% for a soft centre in a narrow gap, and so a splitting of that size doesn't show a real distortion. A guest's move off its site may be false too. Orbitals are Kohn–Sham ones at the supercell's one k-point, which misses the band edges, and count from that functional's own valence-band top with no correction for the cell's charge, so they aren't transition levels. The nearest atoms needn't all be bonded.", "host_band_edges_on_r²SCAN's_structure_with_the_mean_potentials_aligned": {"r²SCAN": {"valence_band_top_eV": 0.0, "conduction_band_bottom_eV": 1.81}, "HSE06": {"valence_band_top_eV": -0.24, "conduction_band_bottom_eV": 1.85}}, "host_static_permittivity_in_r²SCAN_principal_values": [10.2, 10.2, 10.2], "r²SCAN": {"moments_and_shares": "within VASP's atomic spheres", "nearest_atoms_of_the_replaced_atom_Å": {"Al": [2.46, 2.46, 2.46, 2.46]}, "by_charge": {"+2": {"no_atom_moved_in_this_functional": true, "nearest_atoms_Å": {"Al": [2.61, 2.64, 2.85, 2.86]}, "guest_off_its_site_Å": 0.15, "largest_move_of_a_host_atom_Å": 0.31, "the_cell's_moment_μB": 1, "moment_on_the_guest_μB": 0.26, "highest_filled_orbital": {"eV": -0.13, "percent_on_the_guest": 34}, "lowest_empty_orbital": {"eV": 0.33, "percent_on_the_guest": 32}}, "+1": {"is_settled": false, "no_atom_moved_in_this_functional": true, "nearest_atoms_Å": {"Al": [2.56, 2.57, 2.74, 2.76]}, "guest_off_its_site_Å": 0.15, "largest_move_of_a_host_atom_Å": 0.27, "the_cell's_moment_μB": 0, "highest_filled_orbital": {"eV": 0.06, "percent_on_the_guest": 37}, "lowest_empty_orbital": {"eV": 0.51, "percent_on_the_guest": 37}}, "0": {"no_atom_moved_in_this_functional": true, "nearest_atoms_Å": {"Al": [2.56, 2.56, 2.64, 2.64]}, "guest_off_its_site_Å": 0.07, "largest_move_of_a_host_atom_Å": 0.17, "the_cell's_moment_μB": 1, "moment_on_the_guest_μB": 0.22, "highest_filled_orbital": {"eV": 0.23, "percent_on_the_guest": 28}, "lowest_empty_orbital": {"eV": 0.8, "percent_on_the_guest": 41}}, "-1": {"no_atom_moved_in_this_functional": true, "nearest_atoms_Å": {"Al": [2.54, 2.54, 2.54, 2.54]}, "guest_off_its_site_Å": 0.02, "largest_move_of_a_host_atom_Å": 0.09, "the_cell's_moment_μB": 0, "highest_filled_orbital": {"eV": 0.56, "percent_on_the_guest": 37}, "lowest_empty_orbital": {"eV": 2.37, "percent_on_the_guest": 2}}}}, "HSE06": {"moments_and_shares": "Hirshfeld's and Voronoi's, in our DFT code", "nearest_atoms_of_the_replaced_atom_Å": {"Al": [2.46, 2.46, 2.46, 2.46]}, "by_charge": {"+1": {"nearest_atoms_Å": {"Al": [2.58, 2.58, 2.79, 2.81]}, "guest_off_its_site_Å": 0.18, "largest_move_of_a_host_atom_Å": 0.3, "the_cell's_moment_μB": 0, "highest_filled_orbital": {"eV": 0.04, "percent_on_the_guest": 25}, "lowest_empty_orbital": {"eV": 0.92, "percent_on_the_guest": 29}}, "0": {"nearest_atoms_Å": {"Al": [2.56, 2.56, 2.66, 2.66]}, "guest_off_its_site_Å": 0.08, "largest_move_of_a_host_atom_Å": 0.18, "the_cell's_moment_μB": 1, "moment_on_the_guest_μB": 0.34, "highest_filled_orbital": {"eV": 0.21, "percent_on_the_guest": 20}, "lowest_empty_orbital": {"eV": 1.17, "percent_on_the_guest": 29}}, "-1": {"no_atom_moved_in_this_functional": true, "nearest_atoms_Å": {"Al": [2.54, 2.54, 2.54, 2.54]}, "guest_off_its_site_Å": 0.02, "largest_move_of_a_host_atom_Å": 0.09, "the_cell's_moment_μB": 0, "highest_filled_orbital": {"eV": 0.5, "percent_on_the_guest": 24}, "lowest_empty_orbital": {"eV": 2.68, "percent_on_the_guest": 1}}}}, "DD-RSH-CAM": {"moments_and_shares": "Hirshfeld's and Voronoi's, in our DFT code", "nearest_atoms_of_the_replaced_atom_Å": {"Al": [2.46, 2.46, 2.46, 2.46]}, "by_charge": {"+2": {"nearest_atoms_Å": {"Al": [2.62, 2.66, 2.93, 2.94]}, "guest_off_its_site_Å": 0.19, "largest_move_of_a_host_atom_Å": 0.37, "the_cell's_moment_μB": 1, "moment_on_the_guest_μB": 0.39, "highest_filled_orbital": {"eV": -0.09, "percent_on_the_guest": 26}, "lowest_empty_orbital": {"eV": 0.9, "percent_on_the_guest": 30}}, "+1": {"nearest_atoms_Å": {"Al": [2.58, 2.58, 2.79, 2.81]}, "guest_off_its_site_Å": 0.18, "largest_move_of_a_host_atom_Å": 0.3, "the_cell's_moment_μB": 0, "highest_filled_orbital": {"eV": 0.07, "percent_on_the_guest": 26}, "lowest_empty_orbital": {"eV": 1.11, "percent_on_the_guest": 29}}, "0": {"nearest_atoms_Å": {"Al": [2.57, 2.57, 2.66, 2.66]}, "guest_off_its_site_Å": 0.08, "largest_move_of_a_host_atom_Å": 0.18, "the_cell's_moment_μB": 1, "moment_on_the_guest_μB": 0.34, "highest_filled_orbital": {"eV": 0.24, "percent_on_the_guest": 21}, "lowest_empty_orbital": {"eV": 1.36, "percent_on_the_guest": 28}}, "-1": {"no_atom_moved_in_this_functional": true, "nearest_atoms_Å": {"Al": [2.54, 2.54, 2.54, 2.54]}, "guest_off_its_site_Å": 0.02, "largest_move_of_a_host_atom_Å": 0.09, "the_cell's_moment_μB": 0, "highest_filled_orbital": {"eV": 0.52, "percent_on_the_guest": 24}, "lowest_empty_orbital": {"eV": 2.81, "percent_on_the_guest": 1}}}}}, "structure": {"host": {"relaxed_in": "r²SCAN", "relaxed_by": "our DFT code", "cell": {"a": 5.679}, "sites": [["Al", "4a", 0, 0, 0], ["As", "4c", 0.25, 0.25, 0.25]], "starting_structure": "a measured one from the Crystallography Open Database"}, "defect_in_r²SCAN": {"supercell_vectors_Å": [[-8.518, 0.0, 8.518], [0.0, 8.518, 8.518], [-8.518, 8.518, 0.0]], "the_16_nearest_atoms_from_the_guest_by_charge_Å": {"+2": [["Al", 1.57, -1.34, 1.59], ["Al", -1.61, -1.32, -1.62], ["Al", 1.53, 1.8, -1.59], ["Al", -1.59, 1.8, 1.54], ["As", 2.85, -2.71, -0.01], ["As", -2.86, -2.7, -0.01], ["As", -0.01, -2.71, 2.86], ["As", -0.01, -2.71, -2.87], ["As", 2.8, 0.09, -2.83], ["As", -2.83, 0.09, 2.81], ["As", 2.89, 0.18, 2.9], ["As", 2.85, 3.0, 0.05], ["As", 0.05, 3.0, 2.85], ["As", -2.93, 0.2, -2.93], ["As", -2.89, 3.01, -0.08], ["As", -0.09, 3.02, -2.89]], "+1, not settled": [["Al", -1.54, -1.36, -1.53], ["Al", 1.52, -1.36, 1.55], ["Al", 1.43, 1.84, -1.45], ["Al", -1.45, 1.84, 1.47], ["As", 2.76, 0.16, -2.76], ["As", -2.77, 0.15, 2.78], ["As", 2.86, -2.73, 0.01], ["As", 0.0, -2.73, -2.87], ["As", -2.88, -2.73, 0.0], ["As", -0.01, -2.73, 2.88], ["As", -2.88, 0.15, -2.88], ["As", 2.87, 0.15, 2.89], ["As", 2.87, 3.04, 0.07], ["As", -2.87, 3.04, -0.06], ["As", -0.08, 3.05, -2.87], ["As", 0.07, 3.05, 2.88]], "0": [["Al", -1.5, -1.43, -1.5], ["Al", 1.5, -1.43, 1.51], ["Al", 1.45, 1.65, -1.46], ["Al", -1.45, 1.65, 1.46], ["As", -2.82, 0.07, 2.82], ["As", 2.82, 0.08, -2.82], ["As", 2.87, -2.8, 0.01], ["As", 0.0, -2.8, -2.87], ["As", -2.87, -2.8, 0.0], ["As", 0.0, -2.8, 2.87], ["As", -2.86, 0.06, -2.87], ["As", 2.87, 0.06, 2.87], ["As", -2.86, 2.95, -0.03], ["As", 2.86, 2.95, 0.04], ["As", 0.04, 2.95, 2.87], ["As", -0.03, 2.95, -2.87]], "-1": [["Al", -1.46, -1.48, -1.46], ["Al", 1.46, -1.48, 1.46], ["Al", -1.47, 1.45, 1.48], ["Al", 1.48, 1.45, -1.47], ["As", 0.01, 2.84, -2.86], ["As", -2.86, 2.84, 0.01], ["As", -2.85, -0.03, -2.85], ["As", -0.01, 2.84, 2.86], ["As", 2.86, 2.84, -0.01], ["As", 2.85, -0.03, 2.86], ["As", 0.0, -2.87, -2.86], ["As", 2.86, -2.87, 0.01], ["As", 0.0, -2.87, 2.86], ["As", -2.87, -0.02, 2.87], ["As", -2.86, -2.88, 0.0], ["As", 2.87, -0.02, -2.87]]}}}, "notes": {"on all the methods": ["Charges from +3 to −1 were calculated, in a supercell of 54 atoms whose images lie 12.0 Å apart. There, at one mean-value k-point, away from Γ, VASP relaxed 36 defect structures with PBEsol, and then, with r²SCAN, the best at each charge that the defect held. A relaxation stops, often at its first step in the second functional, once it is predicted to gain under 4 meV more in the first or 8 meV in the second (16 after its first step), and that gain is counted. One that runs out of steps may have up to 50 meV left. The size correction (after Kumagai and Oba) uses a static permittivity of 10.3. Of the structures in PBEsol, 20 began from random distortions, at charges of +3, +2, +1, 0 and −1. Where PBEsol left other forms near the best there, the lowest few were relaxed in r²SCAN too. That stage found no clearly lower state that is counted.", "Only the nearest neighbours are listed, so longer bonds may be left out.", "Every value leaves out spin–orbit coupling, which in r²SCAN narrows the host's gap by 0.09 eV (5%).", "The host was relaxed with its symmetry kept. On a coarser k-mesh that both codes took, VASP's gap with the supercell's PAW files differs from our DFT code's in HSE06 by +0.011 eV (+0.5%), and in DD-RSH-CAM by +0.055 eV (+2.5%). The conduction-band bottom is set by our DFT code's gap, so depths below it from VASP's cells would change by as much against VASP's own.", "DD-RSH-CAM's share of exact exchange comes from the electronic permittivity in r²SCAN, and wasn't made self-consistent. Fitted to the screening in the random-phase approximation on r²SCAN's bands, its inverse range is 1.19 Å⁻¹.", "The search can still miss a lower structure. In 91 settled defects of a random sample, twelve further random starting structures at each charge that they held lowered the least energy at some Fermi level by over 0.1 eV in 11, in r²SCAN's first supercell. The median of those falls was 0.4 eV (17% of the gap), and the largest 1.9 eV. Counting unstable charges too, 27 of 424 states fell by over 0.1 eV. This record's values include no such further random structures.", "To scale any error here, 0.1 eV is 4.8% of this crystal's gap in HSE06. The tests and other runs of ours that the methods' notes cite mostly used earlier builds of the programs."], "on r²SCAN": ["Aligned by the mean electrostatic potential, HSE06's valence-band top lies 0.24 eV below r²SCAN's, and its conduction-band bottom 0.05 eV above r²SCAN's, whose gap is 1.81 eV with the supercell's settings. Unless it is said below, a deep level stays put while those edges move, so its depth changes by that edge's shift.", "With r²SCAN, VASP also relaxed the states that are stable or nearly so in a larger supercell, of 128 atoms whose images lie 16.1 Å apart, and corrected them likewise. That changed their energies by +0.10 eV at +2, +0.12 eV at +1, +0.05 eV at 0 and −0.07 eV at −1. The results include those changes, while the structures and the relaxation that follows a capture are the first cell's. Any other charge takes the change of the nearest one that was repeated. Counting from the valence-band top, the first cell alone gave (+2/+1) at 0.00 eV; (+1/0) at 0.43 eV; (0/−1) at 1.02 eV. A still larger cell might move (0/−1) by up to as much again, either way.", "At a charge of −1, it has 4 Al at 2.54 Å, where As had 4 Al at 2.46 Å. At a charge of 0, with one unpaired electron and 40% of the atoms' spin on one Sn, it has 4 Al at 2.56 to 2.64 Å, where As had 4 Al at 2.46 Å. At a charge of +1, it has 4 Al at 2.56 to 2.76 Å, where As had 4 Al at 2.46 Å. At a charge of +2, with one unpaired electron and 48% of the atoms' spin on one Sn, it has 4 Al at 2.61 to 2.86 Å, where As had 4 Al at 2.46 Å.", "At a charge of 0 the defect can capture an electron from the conduction-band bottom, which frees 1.18 eV. The atoms then move, by 2.1 amu^½ Å in mass-weighted distance, and give 0.30 eV to phonons, so the emission peaks at 0.88 eV. Of that relaxation, 0.06 eV is the correction for the cell's size, mostly for the ions' polarisation beyond it. The motion and its forces are only those within the cell. By the forces that set off that motion, the phonons' mean energy is 39 meV, and so the Huang–Rhys factor is 7.8. That makes the band 0.26 eV wide at half its height in the cold, and 0.32 eV at 300 K. The two states' parabolas cross 0.64 eV up, which is the classical barrier to capture without light. Any error in HSE06's gap passes into these energies. Stiff modes rule the phonons' mean energy, so the Huang–Rhys factor is a lower bound. In our tests of an earlier version of this method in GaN, emission peaks were 0.15 to 0.9 eV too low, or 4 to 26% of its gap.", "The spin isn't settled, since in the first supercell, with two unpaired electrons the charge of +1 lies only about 0.03 eV higher than with none. That near the valence-band top, and at so high a charge, (+2/+1) may not lie in the gap at all, given the error of the correction for the cell's size.", "At a charge of +3, where it isn't stable, the last carriers may be the band's own, which only so small a cell holds near the defect. The size correction reaches 1.6 eV in the first supercell, so the energy at a charge of +3 is less sure. The level (+2/+1) lies inside r²SCAN's own valence band, and would leave the gap if it moved with that edge to HSE06's.", "The chemical potentials rest on energies at 0 K in r²SCAN, by our DFT code, of the elements, the host and any competing phases, each relaxed within its symmetry and searched for lower magnetic states in small cells. Those phases were picked from lists of known and predicted crystals by earlier calculations and learned potentials' estimates, so one may have been missed. Unmeasured cells that seem to be only the host with a little of the guest weren't counted."], "on HSE06": ["Our DFT code then relaxed the perfect cell and six of the defect's structures in HSE06, on the same lattice. The perfect cell's atoms hardly moved. The valence-band top is the perfect cell's highest level, moved by HSE06's step from its k-point to the true top, and the gap of 2.1 eV is HSE06's by our DFT code.", "At each structure's end our DFT code searched for a lower electronic state, with the net spin free. The atoms were held in that search, so it can miss a state that is lower only once they have moved. For the states that count it found none more than 0.03 eV lower.", "With r²SCAN, VASP also relaxed the states that are stable or nearly so in a larger supercell, of 128 atoms whose images lie 16.1 Å apart, and corrected them likewise. That changed their energies by +0.10 eV at +2, +0.12 eV at +1, +0.05 eV at 0 and −0.07 eV at −1. HSE06 wasn't run in that cell, and its energies at those charges are given the same changes. A still larger cell might move a level by up to as much again, either way. Any other charge takes the change of the nearest one that was repeated.", "As the Fermi level rises through the gap, the defect's charge goes from +1 to 0, then −1. (+1/0) lies 0.30 eV above the valence-band top and 1.79 eV below the conduction-band bottom. (0/−1) lies 0.82 eV above the valence-band top and 1.27 eV below the conduction-band bottom.", "Counting from the valence-band top, the study from r²SCAN's energies, in the same gap, has (+2/+1) at 0.03 eV; (+1/0) at 0.35 eV; (0/−1) at 0.91 eV.", "At a charge of −1, it has 4 Al at 2.54 Å, where As had 4 Al at 2.46 Å. At a charge of 0, with one unpaired electron and 34% of the atoms' spin on one Sn, it has 4 Al at 2.56 to 2.66 Å, where As had 4 Al at 2.46 Å. At a charge of +1, it has 4 Al at 2.58 to 2.81 Å, where As had 4 Al at 2.46 Å.", "The defect's own relaxation in HSE06 gained 0.06 eV at +3, 0.04 eV at +2, 0.01 eV at +1, 0.00 eV at 0 and 0.00 eV at −1.", "At a charge of 0 the defect can capture an electron from the conduction-band bottom, which frees 1.27 eV. The atoms then move, by 2.2 amu^½ Å in mass-weighted distance, and give 0.34 eV to phonons, so the emission peaks at 0.92 eV. Of that relaxation, 0.06 eV is the correction for the cell's size, mostly for the ions' polarisation beyond it. The motion and its forces are only those within the cell. By the forces that set off that motion, the phonons' mean energy is 39 meV, and so the Huang–Rhys factor is 8.8. That makes the band 0.27 eV wide at half its height in the cold, and 0.34 eV at 300 K. The two states' parabolas cross 0.62 eV up, which is the classical barrier to capture without light. Any error in HSE06's gap passes into these energies. Stiff modes rule the phonons' mean energy, so the Huang–Rhys factor is a lower bound. This hybrid's light, as it's calculated here, wasn't checked against measurement."], "on DD-RSH-CAM": ["Our DFT code then relaxed the perfect cell and six of the defect's structures in DD-RSH-CAM, on the same lattice. The perfect cell's atoms hardly moved. The valence-band top is the perfect cell's highest level, moved by DD-RSH-CAM's step from its k-point to the true top, and the gap of 2.2 eV is DD-RSH-CAM's by our DFT code. DD-RSH-CAM's share of exact exchange falls from 100% at short range to 12% at long range, which is the inverse of the crystal's electronic permittivity, and is half way between at 0.4 Å.", "At each structure's end our DFT code searched for a lower electronic state, with the net spin free. The atoms were held in that search, so it can miss a state that is lower only once they have moved. For the states that count it found none more than 0.03 eV lower.", "With r²SCAN, VASP also relaxed the states that are stable or nearly so in a larger supercell, of 128 atoms whose images lie 16.1 Å apart, and corrected them likewise. That changed their energies by +0.10 eV at +2, +0.12 eV at +1, +0.05 eV at 0 and −0.07 eV at −1. DD-RSH-CAM wasn't run in that cell, and its energies at those charges are given the same changes. A still larger cell might move a level by up to as much again, either way. Any other charge takes the change of the nearest one that was repeated.", "As the Fermi level rises through the gap, the defect's charge goes from +2 to +1, then 0, then −1. (+2/+1) lies 0.05 eV above the valence-band top and 2.19 eV below the conduction-band bottom. (+1/0) lies 0.41 eV above the valence-band top and 1.83 eV below the conduction-band bottom. (0/−1) lies 0.93 eV above the valence-band top and 1.30 eV below the conduction-band bottom.", "Counting from the valence-band top, the study from r²SCAN's energies, in HSE06's gap of 2.1 eV, has (+2/+1) at 0.03 eV; (+1/0) at 0.35 eV; (0/−1) at 0.91 eV. That puts (+2/+1) 2.06 eV, (+1/0) 1.73 eV and (0/−1) 1.18 eV below HSE06's conduction-band bottom.", "At a charge of −1, it has 4 Al at 2.54 Å, where As had 4 Al at 2.46 Å. At a charge of 0, with one unpaired electron and 34% of the atoms' spin on one Sn, it has 4 Al at 2.57 to 2.66 Å, where As had 4 Al at 2.46 Å. At a charge of +1, it has 4 Al at 2.58 to 2.81 Å, where As had 4 Al at 2.46 Å. At a charge of +2, with one unpaired electron and 38% of the atoms' spin on one Sn, it has 4 Al at 2.62 to 2.94 Å, where As had 4 Al at 2.46 Å.", "The defect's own relaxation in DD-RSH-CAM gained 0.05 eV at +3, 0.03 eV at +2, 0.01 eV at +1, 0.01 eV at 0 and 0.00 eV at −1.", "At a charge of 0 the defect can capture an electron from the conduction-band bottom, which frees 1.30 eV. The atoms then move, by 2.2 amu^½ Å in mass-weighted distance, and give 0.34 eV to phonons, so the emission peaks at 0.96 eV. Of that relaxation, 0.06 eV is the correction for the cell's size, mostly for the ions' polarisation beyond it. The motion and its forces are only those within the cell. By the forces that set off that motion, the phonons' mean energy is 39 meV, and so the Huang–Rhys factor is 8.8. That makes the band 0.27 eV wide at half its height in the cold, and 0.34 eV at 300 K. The two states' parabolas cross 0.66 eV up, which is the classical barrier to capture without light. Any error in DD-RSH-CAM's gap passes into these energies. Stiff modes rule the phonons' mean energy, so the Huang–Rhys factor is a lower bound. This hybrid's light, as it's calculated here, wasn't checked against measurement.", "That near the valence-band top, and at so high a charge, (+2/+1) may not lie in the gap at all, given the error of the correction for the cell's size."]}, "run_times": ["HSE06 single point, with a search for lower states, in our DFT code, 2 runs (54 atoms): 67 to 133 s each on 8 vCPUs (AMD EPYC, Intel Xeon).", "HSE06 relaxation, with a search for lower states, in our DFT code, 7 runs (54 atoms): 56 to 589 s each on 8 vCPUs (AMD EPYC, Intel Xeon).", "HSE06 band edges of the host in our DFT code (2 atoms): 4 s on 16 vCPUs (AMD EPYC).", "DD-RSH-CAM single point, with a search for lower states, in our DFT code, 2 runs (54 atoms): 69 to 137 s each on 8 vCPUs (AMD EPYC).", "DD-RSH-CAM relaxation, with a search for lower states, in our DFT code, 7 runs (54 atoms): 70 to 2,077 s each on 8 vCPUs (AMD EPYC, Intel Xeon).", "DD-RSH-CAM band edges of the host in our DFT code (2 atoms): 8 s on 16 vCPUs (AMD EPYC).", "HSE06 single point of a reference in our DFT code, 2 runs (2 atoms): 12 to 28 s each on 8 vCPUs (AMD EPYC).", "r²SCAN single point, with a search for lower states, in our DFT code, 5 runs (54 atoms): 31 to 160 s each on 8 vCPUs (AMD EPYC).", "r²SCAN single point of a reference in our DFT code, 2 runs (2 atoms): 3 to 5 s each on 8 vCPUs (AMD EPYC).", "G₀W₀ of the host in our DFT code (2 atoms): 13 s on 16 vCPUs (Intel Xeon).", "G₀W₀ of a doped supercell in our DFT code, 2 runs (54 atoms): 50 to 100 s each on 16 vCPUs (Intel Xeon)."]}